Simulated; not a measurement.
{"formula": "ScPdPt", "space_group": "P6_3/mmc", "property": "plasma frequency and Fermi velocity", "method": {"name": "r²SCAN", "program": "The DFT code and BoltzTraP2 26.3.1", "known_error": "In our tests on 28 metals, its plasma frequencies missed the measured ones by 13% in the median and were mostly too high, most of all in the magnets Fe and FeSn, at 1.7 and 2.6 times the measured."}, "notes": ["BoltzTraP2 interpolated the bands from 1105 irreducible k-points. The sums over the Fermi surface are at 300 K, without spin–orbit coupling. The plasma frequency is Drude's, unscreened. All electrons are taken to have one mean free path λ, which isn't calculated. Correlations that make electrons heavier are left out."], "structure": {"cell": {"a": 4.519, "c": 5.542}, "sites": [["Sc", "2c", "1/3", "2/3", 0.25], ["Pd", "2d", "1/3", "2/3", 0.75], ["Pt", "2a", 0, 0, 0]], "relaxed_in": "r²SCAN", "starting_structure": "a calculated one from the Alexandria database"}, "values": {"plasma_frequency_eV": 4.73, "rms_fermi_velocity_1e5_m_per_s": 6.35, "resistivity_times_mean_free_path_1e-16_ohm_m2": 14.3, "lowest_plasma_frequency_eV": 4.67, "highest_plasma_frequency_eV": 4.83, "resistivity_times_mean_free_path_along_best_axis_1e-16_ohm_m2": 14.3, "resistivity_times_mean_free_path_along_worst_axis_1e-16_ohm_m2": 14.3}, "ground_state": {"method": "r²SCAN", "program": "dft", "energy_above_hull_meV_per_atom": 27, "magnetic_order": "none"}, "notes_on_the_results": {"notes": ["The plasma frequency is 4.67 eV in the ab plane and 4.83 along c, with a root mean square of 4.73. On their own k-mesh, these sums have 0.35 states per eV and atom at the Fermi level."]}, "run_times": {"this_property": ["r²SCAN single point with band energies, 5 runs (6 atoms, 567 k-points): from 14 s (bands at 70 k-points) to 28 s (bands at 320 k-points) on 4 vCPUs (AMD EPYC), summing to 1.8 min.", "r²SCAN single point with band energies, 2 runs (6 atoms, 567 k-points): 9 s (bands at 396 k-points) and 11 s (bands at 1,105 k-points) on 16 vCPUs (AMD EPYC).", "BoltzTraP2, band interpolation and Boltzmann transport, 4 runs (6 atoms, 2 bands): from 4 s (70 irreducible k-points) to 12 s (1,105 irreducible k-points) on 4 vCPUs (AMD EPYC), summing to 26 s.", "Together these used 14 vCPU-minutes."]}}